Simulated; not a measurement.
{"material": "amorphous HfZnO₃ on GaN", "family": "amorphous insulators on GaN and silicon carbide", "design": {"channel": "GaN", "host": "Zn", "guest": "Hf", "share": 0.5, "nitrogen": 0}, "what": "one periodic stack of amorphous HfZnO₃ and GaN(0001), with two interfaces", "formula": "Ga120Hf24Zn24H18N120O81", "method": "Quenched from the melt with the learned potential PET-MAD, and partly relaxed in r²SCAN with the channel's inner planes held. The barriers use this stack's line-up, HSE06 edges for the channel, and dielectric-dependent PBE0 edges for the vibrating glass. The channel is two mirrored halves, whose backs are capped with hydrogen and face each other across a gap.", "check_against_measurements": {"summary": "Barriers for holes were compared with 18 photoemission values from three groups, mostly of simple oxides on GaN. A change of insulator within one group's values was 0.63 eV off, against 1.03 eV for predicting no change, but among the metal oxides alone it was hardly better than predicting no change. Barriers for electrons failed the same check (1.6 eV off, no better than no change), and oxynitrides, the interface's own dipole and the other properties are unchecked.", "properties": {"barrier for holes": {"bar": "missed, with an error in a change of 0.63 eV, where 0.5 was allowed and predicting no change gives 1.03", "least_change_taken_as_resolved": "0.65 eV"}}, "failed": {"barrier for electrons": "an error in a change of 1.63 eV, against a bar of 0.50 and 1.60 for predicting no change"}}, "known_limit": "Against 12 measured cases on GaN and SiC, ten of this method's conduction edges were within about 0.8 eV, as often high as low. MgO's was about 3 eV too low, and that of an oxide of Al and Ti 1.5 eV too high. So a change in the barrier for electrons between insulators was no better than predicting none.", "caveats": ["By our own rule, a cell is partly crystallised if its cations' strongest Bragg peak is over half a perfect crystal's. Glassy ones have 0.15 to 0.4 of it, and some lie between.", "The hybrid's gaps of these glasses can miss those of real films by about 2 eV either way. Silica's is 9.9 eV against a measured 8.9 (Afanas'ev and Stesmans, 2000), and MgO's barriers on GaN are 2.3 eV for holes and 0.1 for electrons, against a measured 1.2 and 2.8 (Supardan and colleagues, 2019)."], "against_photoemission": "This very pair wasn't compared. In the check's HfO₂ on GaN, the barrier for holes is 0.31 eV above the median of 2 series of measurements (whose values span 1.3 eV). In the check's ZnO on GaN, the barrier for holes is 0.71 eV below one group's measured value. This design may miss by another amount.", "quench_ps": 14.1, "partly_crystallised": false, "strongest_bragg_peak_of_the_cations": 0.264, "barriers_ev": {"electrons": 1.285, "holes": 0.571}, "r2scan_gap_at_one_k_point_ev": 2.272, "largest_force_left_ev_angstrom": 0.101, "structure_from_learned_potential": {"lattice_angstrom": [[9.567, 5.524, 0.0], [-9.567, 5.524, 0.0], [0.0, 0.0, 46.957]], "sites_fractional": [["Ga", 0.9988, 0.4973, 0.5969], ["Ga", 0.1642, 0.8334, 0.5978], ["Ga", 0.9959, 0.9974, 0.5979], ["Ga", 0.1615, 0.3308, 0.5978], ["Ga", 0.3325, 0.6701, 0.5954], ["Ga", 0.3321, 0.1668, 0.5983], ["Ga", 0.498, 0.498, 0.5982], ["Ga", 0.6624, 0.8286, 0.5974], ["Ga", 0.4982, 0.9989, 0.5984], ["Ga", 0.665, 0.3329, 0.5983], ["Ga", 0.8301, 0.6644, 0.5973], ["Ga", 0.8274, 0.1597, 0.5972], ["N", 0.1634, 0.6667, 0.5836], ["N", 0.3314, 0.9998, 0.5844], ["N", 0.1648, 0.1651, 0.5847], ["N", 0.3311, 0.4994, 0.5847], ["N", 0.4997, 0.8357, 0.5834], ["N", 0.4976, 0.332, 0.5843], ["N", 0.6631, 0.6624, 0.5836], ["N", 0.8302, 0.9952, 0.5836], ["N", 0.663, 0.1657, 0.5845], ["N", 0.8317, 0.4968, 0.5841], ["N", 0.9973, 0.8316, 0.5841], ["N", 0.9952, 0.3291, 0.5837], ["Ga", 0.1659, 0.6669, 0.542], ["Ga", 0.3333, 0.0001, 0.5426], ["Ga", 0.1665, 0.1663, 0.5427], ["Ga", 0.3333, 0.4996, 0.5425], ["Ga", 0.5006, 0.8344, 0.542], ["Ga", 0.4998, 0.3332, 0.5426], ["Ga", 0.6662, 0.666, 0.5423], ["Ga", 0.8331, 0.9993, 0.5423], ["Ga", 0.6661, 0.1666, 0.5426], ["Ga", 0.8329, 0.4993, 0.5424], ["Ga", 0.9997, 0.8332, 0.5425], ["Ga", 0.9994, 0.3327, 0.5422], ["N", 0.0, 0.5, 0.5286], ["N", 0.1667, 0.8333, 0.5286], ["N", 0.0, 0.0, 0.5286], ["N", 0.1667, 0.3333, 0.5286], ["N", 0.3333, 0.6667, 0.5286], ["N", 0.3333, 0.1667, 0.5286], ["N", 0.5, 0.5, 0.5286], ["N", 0.6667, 0.8333, 0.5286], ["N", 0.5, 0.0, 0.5286], ["N", 0.6667, 0.3333, 0.5286], ["N", 0.8333, 0.6667, 0.5286], ["N", 0.8333, 0.1667, 0.5286], ["Ga", 0.0, 0.5, 0.4869], ["Ga", 0.1667, 0.8333, 0.4869], ["Ga", 0.0, 0.0, 0.4869], ["Ga", 0.1667, 0.3333, 0.4869], ["Ga", 0.3333, 0.6667, 0.4869], ["Ga", 0.3333, 0.1667, 0.4869], ["Ga", 0.5, 0.5, 0.4869], ["Ga", 0.6667, 0.8333, 0.4869], ["Ga", 0.5, 0.0, 0.4869], ["Ga", 0.6667, 0.3333, 0.4869], ["Ga", 0.8333, 0.6667, 0.4869], ["Ga", 0.8333, 0.1667, 0.4869], ["N", 0.1667, 0.6667, 0.4733], ["N", 0.3333, 1.0, 0.4733], ["N", 0.1667, 0.1667, 0.4733], ["N", 0.3333, 0.5, 0.4733], ["N", 0.5, 0.8333, 0.4733], ["N", 0.5, 0.3333, 0.4733], ["N", 0.6667, 0.6667, 0.4733], ["N", 0.8333, 1.0, 0.4733], ["N", 0.6667, 0.1667, 0.4733], ["N", 0.8333, 0.5, 0.4733], ["N", 0.0, 0.8333, 0.4733], ["N", 1.0, 0.3333, 0.4733], ["Ga", 0.1667, 0.6667, 0.4316], ["Ga", 0.3333, 1.0, 0.4316], ["Ga", 0.1667, 0.1667, 0.4316], ["Ga", 0.3333, 0.5, 0.4316], ["Ga", 0.5, 0.8333, 0.4316], ["Ga", 0.5, 0.3333, 0.4316], ["Ga", 0.6667, 0.6667, 0.4316], ["Ga", 0.8333, 1.0, 0.4316], ["Ga", 0.6667, 0.1667, 0.4316], ["Ga", 0.8333, 0.5, 0.4316], ["Ga", 0.0, 0.8333, 0.4316], ["Ga", 1.0, 0.3333, 0.4316], ["N", 0.0, 0.5, 0.418], ["N", 0.1667, 0.8333, 0.418], ["N", 0.0, 0.0, 0.418], ["N", 0.1667, 0.3333, 0.418], ["N", 0.3333, 0.6667, 0.418], ["N", 0.3333, 0.1667, 0.418], ["N", 0.5, 0.5, 0.418], ["N", 0.6667, 0.8333, 0.418], ["N", 0.5, 0.0, 0.418], ["N", 0.6667, 0.3333, 0.418], ["N", 0.8333, 0.6667, 0.418], ["N", 0.8333, 0.1667, 0.418], ["Ga", 0.0, 0.5, 0.3763], ["Ga", 0.1667, 0.8333, 0.3763], ["Ga", 0.0, 0.0, 0.3763], ["Ga", 0.1667, 0.3333, 0.3763], ["Ga", 0.3333, 0.6667, 0.3763], ["Ga", 0.3333, 0.1667, 0.3763], ["Ga", 0.5, 0.5, 0.3763], ["Ga", 0.6667, 0.8333, 0.3763], ["Ga", 0.5, 0.0, 0.3763], ["Ga", 0.6667, 0.3333, 0.3763], ["Ga", 0.8333, 0.6667, 0.3763], ["Ga", 0.8333, 0.1667, 0.3763], ["N", 0.1667, 0.6667, 0.3626], ["N", 0.3333, 1.0, 0.3626], ["N", 0.1667, 0.1667, 0.3626], ["N", 0.3333, 0.5, 0.3626], ["N", 0.5, 0.8333, 0.3626], ["N", 0.5, 0.3333, 0.3626], ["N", 0.6667, 0.6667, 0.3626], ["N", 0.8333, 1.0, 0.3626], ["N", 0.6667, 0.1667, 0.3626], ["N", 0.8333, 0.5, 0.3626], ["N", 0.0, 0.8333, 0.3626], ["N", 1.0, 0.3333, 0.3626], ["H", 0.3333, 1.0, 0.3409], ["H", 0.1667, 0.1667, 0.3409], ["H", 0.3333, 0.5, 0.3409], ["H", 0.5, 0.8333, 0.3409], ["H", 0.6667, 0.6667, 0.3409], ["H", 0.6667, 0.1667, 0.3409], ["H", 0.8333, 0.5, 0.3409], ["H", 0.0, 0.8333, 0.3409], ["H", 1.0, 0.3333, 0.3409], ["Ga", 0.0005, 0.5029, 0.0009], ["Ga", 0.1702, 0.8379, 0.9999], ["Ga", 0.001, 0.0002, 0.0004], ["Ga", 0.1654, 0.3339, 0.9991], ["Ga", 0.3347, 0.6667, 0.9987], ["Ga", 0.3335, 0.1718, 0.9994], ["Ga", 0.4995, 0.4997, 0.9999], ["Ga", 0.6705, 0.8349, 0.0005], ["Ga", 0.5015, 0.9987, 0.0018], ["Ga", 0.6643, 0.3307, 0.0006], ["Ga", 0.8344, 0.6656, 0.0017], ["Ga", 0.8363, 0.1688, 0.0007], ["N", 0.1694, 0.6701, 0.0129], ["N", 0.335, 0.004, 0.013], ["N", 0.167, 0.1691, 0.0133], ["N", 0.3318, 0.4999, 0.013], ["N", 0.5014, 0.8314, 0.0137], ["N", 0.4998, 0.3335, 0.0141], ["N", 0.6672, 0.6669, 0.0135], ["N", 0.8345, 0.0017, 0.0139], ["N", 0.6678, 0.1658, 0.0142], ["N", 0.8316, 0.4971, 0.0139], ["N", 0.0029, 0.8338, 0.0142], ["N", 0.0017, 0.3368, 0.0137], ["Ga", 0.1677, 0.6675, 0.055], ["Ga", 0.3333, 0.0008, 0.0552], ["Ga", 0.167, 0.1674, 0.0551], ["Ga", 0.3329, 0.4999, 0.0548], ["Ga", 0.5, 0.8325, 0.0554], ["Ga", 0.4998, 0.3333, 0.0554], ["Ga", 0.6663, 0.6664, 0.0553], ["Ga", 0.8335, 0.0002, 0.0554], ["Ga", 0.6672, 0.1668, 0.0556], ["Ga", 0.833, 0.4992, 0.0556], ["Ga", 0.0009, 0.8338, 0.0555], ["Ga", 0.0007, 0.3338, 0.0553], ["N", 0.0, 0.5, 0.0689], ["N", 0.1667, 0.8333, 0.0689], ["N", 0.0, 0.0, 0.0689], ["N", 0.1667, 0.3333, 0.0689], ["N", 0.3333, 0.6667, 0.0689], ["N", 0.3333, 0.1667, 0.0689], ["N", 0.5, 0.5, 0.0689], ["N", 0.6667, 0.8333, 0.0689], ["N", 0.5, 0.0, 0.0689], ["N", 0.6667, 0.3333, 0.0689], ["N", 0.8333, 0.6667, 0.0689], ["N", 0.8333, 0.1667, 0.0689], ["Ga", 0.0, 0.5, 0.1106], ["Ga", 0.1667, 0.8333, 0.1106], ["Ga", 0.0, 0.0, 0.1106], ["Ga", 0.1667, 0.3333, 0.1106], ["Ga", 0.3333, 0.6667, 0.1106], ["Ga", 0.3333, 0.1667, 0.1106], ["Ga", 0.5, 0.5, 0.1106], ["Ga", 0.6667, 0.8333, 0.1106], ["Ga", 0.5, 0.0, 0.1106], ["Ga", 0.6667, 0.3333, 0.1106], ["Ga", 0.8333, 0.6667, 0.1106], ["Ga", 0.8333, 0.1667, 0.1106], ["N", 0.1667, 0.6667, 0.1243], ["N", 0.3333, 1.0, 0.1243], ["N", 0.1667, 0.1667, 0.1243], ["N", 0.3333, 0.5, 0.1243], ["N", 0.5, 0.8333, 0.1243], ["N", 0.5, 0.3333, 0.1243], ["N", 0.6667, 0.6667, 0.1243], ["N", 0.8333, 1.0, 0.1243], ["N", 0.6667, 0.1667, 0.1243], ["N", 0.8333, 0.5, 0.1243], ["N", 0.0, 0.8333, 0.1243], ["N", 1.0, 0.3333, 0.1243], ["Ga", 0.1667, 0.6667, 0.1659], ["Ga", 0.3333, 1.0, 0.1659], ["Ga", 0.1667, 0.1667, 0.1659], ["Ga", 0.3333, 0.5, 0.1659], ["Ga", 0.5, 0.8333, 0.1659], ["Ga", 0.5, 0.3333, 0.1659], ["Ga", 0.6667, 0.6667, 0.1659], ["Ga", 0.8333, 1.0, 0.1659], ["Ga", 0.6667, 0.1667, 0.1659], ["Ga", 0.8333, 0.5, 0.1659], ["Ga", 0.0, 0.8333, 0.1659], ["Ga", 1.0, 0.3333, 0.1659], ["N", 0.0, 0.5, 0.1796], ["N", 0.1667, 0.8333, 0.1796], ["N", 0.0, 0.0, 0.1796], ["N", 0.1667, 0.3333, 0.1796], ["N", 0.3333, 0.6667, 0.1796], ["N", 0.3333, 0.1667, 0.1796], ["N", 0.5, 0.5, 0.1796], ["N", 0.6667, 0.8333, 0.1796], ["N", 0.5, 0.0, 0.1796], ["N", 0.6667, 0.3333, 0.1796], ["N", 0.8333, 0.6667, 0.1796], ["N", 0.8333, 0.1667, 0.1796], ["Ga", 0.0, 0.5, 0.2212], ["Ga", 0.1667, 0.8333, 0.2212], ["Ga", 0.0, 0.0, 0.2212], ["Ga", 0.1667, 0.3333, 0.2212], ["Ga", 0.3333, 0.6667, 0.2212], ["Ga", 0.3333, 0.1667, 0.2212], ["Ga", 0.5, 0.5, 0.2212], ["Ga", 0.6667, 0.8333, 0.2212], ["Ga", 0.5, 0.0, 0.2212], ["Ga", 0.6667, 0.3333, 0.2212], ["Ga", 0.8333, 0.6667, 0.2212], ["Ga", 0.8333, 0.1667, 0.2212], ["N", 0.1667, 0.6667, 0.2349], ["N", 0.3333, 1.0, 0.2349], ["N", 0.1667, 0.1667, 0.2349], ["N", 0.3333, 0.5, 0.2349], ["N", 0.5, 0.8333, 0.2349], ["N", 0.5, 0.3333, 0.2349], ["N", 0.6667, 0.6667, 0.2349], ["N", 0.8333, 1.0, 0.2349], ["N", 0.6667, 0.1667, 0.2349], ["N", 0.8333, 0.5, 0.2349], ["N", 0.0, 0.8333, 0.2349], ["N", 1.0, 0.3333, 0.2349], ["H", 0.3333, 1.0, 0.2566], ["H", 0.1667, 0.1667, 0.2566], ["H", 0.3333, 0.5, 0.2566], ["H", 0.5, 0.8333, 0.2566], ["H", 0.6667, 0.6667, 0.2566], ["H", 0.6667, 0.1667, 0.2566], ["H", 0.8333, 0.5, 0.2566], ["H", 0.0, 0.8333, 0.2566], ["H", 1.0, 0.3333, 0.2566], ["O", 0.8405, 0.1948, 0.9615], ["O", 0.3236, 0.998, 0.6813], ["Zn", 0.8398, 0.5944, 0.8895], ["O", 0.2747, 0.3179, 0.8464], ["O", 0.3316, 0.168, 0.6389], ["Hf", 0.6615, 0.4499, 0.8271], ["Zn", 0.1428, 0.8076, 0.7168], ["O", 0.1622, 0.8374, 0.6378], ["O", 0.5902, 0.9899, 0.9108], ["Hf", 0.4293, 0.4406, 0.7625], ["O", 0.5005, 0.4948, 0.6384], ["O", 0.315, 0.582, 0.8602], ["O", 0.7912, 0.3512, 0.7377], ["Zn", 0.963, 0.4599, 0.8226], ["O", 0.6606, 0.0456, 0.8523], ["O", 0.358, 0.8655, 0.7954], ["Hf", 0.9971, 0.3663, 0.9358], ["O", 0.6687, 0.4932, 0.9103], ["O", 0.7667, 0.6173, 0.7998], ["O", 0.8514, 0.9019, 0.8007], ["O", 0.6655, 0.6667, 0.6879], ["O", 0.137, 0.5471, 0.7346], ["Zn", 0.8436, 0.8344, 0.9441], ["Hf", 0.0141, 0.6976, 0.939], ["Zn", 0.7932, 0.6328, 0.7602], ["Hf", 0.2271, 0.8648, 0.829], ["O", 0.4855, 0.478, 0.9614], ["Hf", 0.522, 0.8186, 0.9367], ["O", 0.0068, 0.5204, 0.9605], ["O", 0.0552, 0.0464, 0.7553], ["O", 0.1264, 0.6584, 0.8366], ["O", 0.6374, 0.3025, 0.9615], ["O", 0.8807, 0.1684, 0.7467], ["Zn", 0.8537, 0.7367, 0.7064], ["O", 0.1494, 0.6831, 0.6852], ["O", 0.154, 0.4348, 0.9078], ["O", 0.0667, 0.831, 0.796], ["O", 0.3279, 0.5113, 0.6786], ["O", 0.8538, 0.6718, 0.9628], ["Hf", 0.5654, 0.2802, 0.7308], ["O", 0.9942, 0.3808, 0.8557], ["O", 0.3528, 0.6718, 0.9592], ["O", 0.6264, 0.9362, 0.7428], ["O", 0.982, 0.382, 0.7878], ["O", 0.6823, 0.8419, 0.96], ["Zn", 0.332, 0.4974, 0.9365], ["O", 0.3731, 0.2325, 0.7476], ["Hf", 0.5135, 0.3526, 0.9339], ["Hf", 0.129, 0.5468, 0.8726], ["Hf", 0.8413, 0.9796, 0.7632], ["O", 0.2365, 0.3662, 0.7437], ["O", 0.0204, 0.596, 0.9042], ["Hf", 0.6693, 0.5114, 0.6633], ["O", 0.8174, 0.1403, 0.6361], ["O", 0.9478, 0.6639, 0.7353], ["Zn", 0.2865, 0.5358, 0.7165], ["O", 0.4971, 0.1634, 0.9151], ["Hf", 0.1936, 0.996, 0.7721], ["O", 0.5674, 0.5359, 0.8527], ["Hf", 0.6694, 0.1629, 0.9371], ["Hf", 0.9043, 0.7812, 0.8259], ["Zn", 0.9954, 0.6539, 0.6548], ["Hf", 0.7751, 0.1454, 0.7106], ["Zn", 0.8114, 0.9736, 0.653], ["O", 0.8242, 0.2926, 0.9129], ["O", 0.5786, 0.1566, 0.7613], ["Hf", 0.6056, 0.785, 0.7152], ["O", 0.7553, 0.352, 0.8095], ["Zn", 0.1798, 0.1889, 0.7264], ["O", 0.293, 0.0682, 0.8084], ["Hf", 0.1463, 0.0061, 0.6634], ["Zn", 0.4983, 0.6672, 0.6562], ["Zn", 0.1416, 0.1513, 0.9414], ["Zn", 0.3884, 0.7189, 0.7958], ["Hf", 0.71, 0.9264, 0.8299], ["O", 0.8359, 0.593, 0.8496], ["O", 0.603, 0.1544, 0.699], ["O", 0.8264, 0.8723, 0.8548], ["O", 0.5271, 0.3364, 0.6885], ["Zn", 0.5429, 0.5531, 0.8916], ["O", 0.4809, 0.0017, 0.6384], ["O", 0.1497, 0.3355, 0.6371], ["O", 0.6439, 0.3308, 0.6382], ["O", 0.5025, 0.9881, 0.962], ["Zn", 0.2045, 0.2925, 0.8843], ["O", 0.5407, 0.2549, 0.8512], ["Hf", 0.5382, 0.0938, 0.8728], ["O", 0.499, 0.6723, 0.9119], ["O", 0.8254, 0.641, 0.6361], ["Zn", 0.9965, 0.9451, 0.8822], ["O", 0.6157, 0.4685, 0.7467], ["O", 0.9983, 0.9941, 0.9619], ["O", 0.7771, 0.7996, 0.7407], ["O", 0.0326, 0.8656, 0.692], ["O", 0.3262, 0.1726, 0.9589], ["O", 0.0774, 0.8841, 0.8514], ["O", 0.5423, 0.7471, 0.8206], ["O", 0.4705, 0.6198, 0.739], ["Zn", 0.3527, 0.0212, 0.9452], ["Zn", 0.142, 0.4369, 0.7676], ["Hf", 0.3337, 0.8322, 0.6646], ["O", 0.0146, 0.4976, 0.6368], ["Zn", 0.4621, 0.9563, 0.7597], ["O", 0.0854, 0.1178, 0.9023], ["O", 0.4646, 0.7981, 0.6889], ["O", 0.6539, 0.8163, 0.636], ["O", 0.1855, 0.8464, 0.9584], ["O", 0.8417, 0.5383, 0.6855], ["Hf", 0.4998, 0.1683, 0.6629], ["Hf", 0.4, 0.5171, 0.8326], ["Hf", 0.7816, 0.2421, 0.7783], ["O", 0.9928, 0.9926, 0.6377], ["O", 0.1463, 0.3283, 0.9591], ["O", 0.2765, 0.926, 0.7438], ["O", 0.9323, 0.7882, 0.9119], ["O", 0.1889, 0.174, 0.6868], ["O", 0.928, 0.3193, 0.6924], ["O", 0.3585, 0.9451, 0.8619], ["Hf", 0.9564, 0.5004, 0.7158], ["O", 0.3724, 0.3719, 0.9099], ["O", 0.4793, 0.4058, 0.8032], ["Zn", 0.3029, 0.3356, 0.6615], ["O", 0.7738, 0.981, 0.6937], ["Zn", 0.9567, 0.3049, 0.6523], ["Zn", 0.1937, 0.523, 0.6534], ["Zn", 0.3637, 0.2204, 0.8332], ["O", 0.7514, 0.0587, 0.7947], ["O", 0.3258, 0.5258, 0.7912], ["O", 0.3378, 0.6941, 0.6349]]}, "structure_after_r2scan": {"lattice_angstrom": [[9.567, 5.524, 0.0], [-9.567, 5.524, 0.0], [0.0, 0.0, 46.957]], "sites_fractional": [["Ga", 0.9992, 0.4973, 0.597], ["Ga", 0.1646, 0.8332, 0.5978], ["Ga", 0.9964, 0.9973, 0.5979], ["Ga", 0.162, 0.3308, 0.5977], ["Ga", 0.3328, 0.6701, 0.5955], ["Ga", 0.3325, 0.1666, 0.5983], ["Ga", 0.4988, 0.4981, 0.5982], ["Ga", 0.6628, 0.8285, 0.5974], ["Ga", 0.4984, 0.9988, 0.5985], ["Ga", 0.6651, 0.3327, 0.5982], ["Ga", 0.8303, 0.6643, 0.5972], ["Ga", 0.8278, 0.1596, 0.5971], ["N", 0.1638, 0.6667, 0.5835], ["N", 0.3319, 0.9998, 0.5844], ["N", 0.1653, 0.1652, 0.5846], ["N", 0.3318, 0.4997, 0.5846], ["N", 0.4999, 0.8356, 0.5833], ["N", 0.4979, 0.3319, 0.5842], ["N", 0.6636, 0.6626, 0.5835], ["N", 0.8306, 0.9951, 0.5835], ["N", 0.6631, 0.1655, 0.5844], ["N", 0.832, 0.4967, 0.584], ["N", 0.9977, 0.8315, 0.5841], ["N", 0.9956, 0.3292, 0.5836], ["Ga", 0.1659, 0.6669, 0.5421], ["Ga", 0.3334, 0.0002, 0.5427], ["Ga", 0.1666, 0.1664, 0.5427], ["Ga", 0.3334, 0.4997, 0.5426], ["Ga", 0.5007, 0.8346, 0.5421], ["Ga", 0.4998, 0.3332, 0.5426], ["Ga", 0.6663, 0.6661, 0.5423], ["Ga", 0.8332, 0.9992, 0.5423], ["Ga", 0.666, 0.1666, 0.5427], ["Ga", 0.833, 0.4993, 0.5425], ["Ga", 0.9997, 0.8332, 0.5425], ["Ga", 0.9994, 0.3327, 0.5423], ["N", 0.0, 0.5, 0.5286], ["N", 0.1667, 0.8333, 0.5286], ["N", 0.0, 0.0, 0.5286], ["N", 0.1667, 0.3333, 0.5286], ["N", 0.3333, 0.6667, 0.5286], ["N", 0.3333, 0.1667, 0.5286], ["N", 0.5, 0.5, 0.5286], ["N", 0.6667, 0.8333, 0.5286], ["N", 0.5, 0.0, 0.5286], ["N", 0.6667, 0.3333, 0.5286], ["N", 0.8333, 0.6667, 0.5286], ["N", 0.8333, 0.1667, 0.5286], ["Ga", 0.0, 0.5, 0.4869], ["Ga", 0.1667, 0.8333, 0.4869], ["Ga", 0.0, 0.0, 0.4869], ["Ga", 0.1667, 0.3333, 0.4869], ["Ga", 0.3333, 0.6667, 0.4869], ["Ga", 0.3333, 0.1667, 0.4869], ["Ga", 0.5, 0.5, 0.4869], ["Ga", 0.6667, 0.8333, 0.4869], ["Ga", 0.5, 0.0, 0.4869], ["Ga", 0.6667, 0.3333, 0.4869], ["Ga", 0.8333, 0.6667, 0.4869], ["Ga", 0.8333, 0.1667, 0.4869], ["N", 0.1667, 0.6667, 0.4733], ["N", 0.3333, 1.0, 0.4733], ["N", 0.1667, 0.1667, 0.4733], ["N", 0.3333, 0.5, 0.4733], ["N", 0.5, 0.8333, 0.4733], ["N", 0.5, 0.3333, 0.4733], ["N", 0.6667, 0.6667, 0.4733], ["N", 0.8333, 1.0, 0.4733], ["N", 0.6667, 0.1667, 0.4733], ["N", 0.8333, 0.5, 0.4733], ["N", 0.0, 0.8333, 0.4733], ["N", 1.0, 0.3333, 0.4733], ["Ga", 0.1667, 0.6667, 0.4316], ["Ga", 0.3333, 1.0, 0.4316], ["Ga", 0.1667, 0.1667, 0.4316], ["Ga", 0.3333, 0.5, 0.4316], ["Ga", 0.5, 0.8333, 0.4316], ["Ga", 0.5, 0.3333, 0.4316], ["Ga", 0.6667, 0.6667, 0.4316], ["Ga", 0.8333, 1.0, 0.4316], ["Ga", 0.6667, 0.1667, 0.4316], ["Ga", 0.8333, 0.5, 0.4316], ["Ga", 0.0, 0.8333, 0.4316], ["Ga", 1.0, 0.3333, 0.4316], ["N", 0.0, 0.5, 0.418], ["N", 0.1667, 0.8333, 0.418], ["N", 0.0, 0.0, 0.418], ["N", 0.1667, 0.3333, 0.418], ["N", 0.3333, 0.6667, 0.418], ["N", 0.3333, 0.1667, 0.418], ["N", 0.5, 0.5, 0.418], ["N", 0.6667, 0.8333, 0.418], ["N", 0.5, 0.0, 0.418], ["N", 0.6667, 0.3333, 0.418], ["N", 0.8333, 0.6667, 0.418], ["N", 0.8333, 0.1667, 0.418], ["Ga", 0.0, 0.5, 0.3763], ["Ga", 0.1667, 0.8333, 0.3763], ["Ga", 0.0, 0.0, 0.3763], ["Ga", 0.1667, 0.3333, 0.3763], ["Ga", 0.3333, 0.6667, 0.3763], ["Ga", 0.3333, 0.1667, 0.3763], ["Ga", 0.5, 0.5, 0.3763], ["Ga", 0.6667, 0.8333, 0.3763], ["Ga", 0.5, 0.0, 0.3763], ["Ga", 0.6667, 0.3333, 0.3763], ["Ga", 0.8333, 0.6667, 0.3763], ["Ga", 0.8333, 0.1667, 0.3763], ["N", 0.1667, 0.6667, 0.3626], ["N", 0.3333, 1.0, 0.3626], ["N", 0.1667, 0.1667, 0.3626], ["N", 0.3333, 0.5, 0.3626], ["N", 0.5, 0.8333, 0.3626], ["N", 0.5, 0.3333, 0.3626], ["N", 0.6667, 0.6667, 0.3626], ["N", 0.8333, 1.0, 0.3626], ["N", 0.6667, 0.1667, 0.3626], ["N", 0.8333, 0.5, 0.3626], ["N", 0.0, 0.8333, 0.3626], ["N", 1.0, 0.3333, 0.3626], ["H", 0.3333, 1.0, 0.3409], ["H", 0.1667, 0.1667, 0.3409], ["H", 0.3333, 0.5, 0.3409], ["H", 0.5, 0.8333, 0.3409], ["H", 0.6667, 0.6667, 0.3409], ["H", 0.6667, 0.1667, 0.3409], ["H", 0.8333, 0.5, 0.3409], ["H", 0.0, 0.8333, 0.3409], ["H", 1.0, 0.3333, 0.3409], ["Ga", 0.0021, 0.5041, 0.0006], ["Ga", 0.172, 0.8394, 0.9995], ["Ga", 0.0028, 0.0017, 0.0001], ["Ga", 0.167, 0.3352, 0.9987], ["Ga", 0.3363, 0.6682, 0.9984], ["Ga", 0.3352, 0.1731, 0.9991], ["Ga", 0.5009, 0.5007, 0.9997], ["Ga", 0.6722, 0.836, 0.0002], ["Ga", 0.5036, 0.0001, 0.0016], ["Ga", 0.6659, 0.332, 0.0005], ["Ga", 0.8362, 0.6668, 0.0014], ["Ga", 0.8382, 0.1705, 0.0005], ["N", 0.171, 0.6716, 0.0127], ["N", 0.3368, 0.0052, 0.0129], ["N", 0.1688, 0.1705, 0.0133], ["N", 0.3333, 0.5012, 0.0129], ["N", 0.5031, 0.8325, 0.0136], ["N", 0.5013, 0.3346, 0.014], ["N", 0.6688, 0.6679, 0.0134], ["N", 0.8362, 0.003, 0.0138], ["N", 0.6697, 0.1673, 0.0141], ["N", 0.8334, 0.4982, 0.0138], ["N", 0.0048, 0.8353, 0.0141], ["N", 0.0036, 0.3383, 0.0137], ["Ga", 0.1678, 0.6677, 0.0548], ["Ga", 0.3334, 0.001, 0.055], ["Ga", 0.1672, 0.1676, 0.0549], ["Ga", 0.333, 0.5, 0.0546], ["Ga", 0.5003, 0.8326, 0.0552], ["Ga", 0.4999, 0.3334, 0.0552], ["Ga", 0.6665, 0.6666, 0.0551], ["Ga", 0.8337, 0.0004, 0.0553], ["Ga", 0.6673, 0.167, 0.0555], ["Ga", 0.8331, 0.4993, 0.0554], ["Ga", 0.0011, 0.8339, 0.0554], ["Ga", 0.0009, 0.334, 0.0552], ["N", 0.0, 0.5, 0.0689], ["N", 0.1667, 0.8333, 0.0689], ["N", 0.0, 0.0, 0.0689], ["N", 0.1667, 0.3333, 0.0689], ["N", 0.3333, 0.6667, 0.0689], ["N", 0.3333, 0.1667, 0.0689], ["N", 0.5, 0.5, 0.0689], ["N", 0.6667, 0.8333, 0.0689], ["N", 0.5, 0.0, 0.0689], ["N", 0.6667, 0.3333, 0.0689], ["N", 0.8333, 0.6667, 0.0689], ["N", 0.8333, 0.1667, 0.0689], ["Ga", 0.0, 0.5, 0.1106], ["Ga", 0.1667, 0.8333, 0.1106], ["Ga", 0.0, 0.0, 0.1106], ["Ga", 0.1667, 0.3333, 0.1106], ["Ga", 0.3333, 0.6667, 0.1106], ["Ga", 0.3333, 0.1667, 0.1106], ["Ga", 0.5, 0.5, 0.1106], ["Ga", 0.6667, 0.8333, 0.1106], ["Ga", 0.5, 0.0, 0.1106], ["Ga", 0.6667, 0.3333, 0.1106], ["Ga", 0.8333, 0.6667, 0.1106], ["Ga", 0.8333, 0.1667, 0.1106], ["N", 0.1667, 0.6667, 0.1243], ["N", 0.3333, 1.0, 0.1243], ["N", 0.1667, 0.1667, 0.1243], ["N", 0.3333, 0.5, 0.1243], ["N", 0.5, 0.8333, 0.1243], ["N", 0.5, 0.3333, 0.1243], ["N", 0.6667, 0.6667, 0.1243], ["N", 0.8333, 1.0, 0.1243], ["N", 0.6667, 0.1667, 0.1243], ["N", 0.8333, 0.5, 0.1243], ["N", 0.0, 0.8333, 0.1243], ["N", 1.0, 0.3333, 0.1243], ["Ga", 0.1667, 0.6667, 0.1659], ["Ga", 0.3333, 1.0, 0.1659], ["Ga", 0.1667, 0.1667, 0.1659], ["Ga", 0.3333, 0.5, 0.1659], ["Ga", 0.5, 0.8333, 0.1659], ["Ga", 0.5, 0.3333, 0.1659], ["Ga", 0.6667, 0.6667, 0.1659], ["Ga", 0.8333, 1.0, 0.1659], ["Ga", 0.6667, 0.1667, 0.1659], ["Ga", 0.8333, 0.5, 0.1659], ["Ga", 0.0, 0.8333, 0.1659], ["Ga", 1.0, 0.3333, 0.1659], ["N", 0.0, 0.5, 0.1796], ["N", 0.1667, 0.8333, 0.1796], ["N", 0.0, 0.0, 0.1796], ["N", 0.1667, 0.3333, 0.1796], ["N", 0.3333, 0.6667, 0.1796], ["N", 0.3333, 0.1667, 0.1796], ["N", 0.5, 0.5, 0.1796], ["N", 0.6667, 0.8333, 0.1796], ["N", 0.5, 0.0, 0.1796], ["N", 0.6667, 0.3333, 0.1796], ["N", 0.8333, 0.6667, 0.1796], ["N", 0.8333, 0.1667, 0.1796], ["Ga", 0.0, 0.5, 0.2212], ["Ga", 0.1667, 0.8333, 0.2212], ["Ga", 0.0, 0.0, 0.2212], ["Ga", 0.1667, 0.3333, 0.2212], ["Ga", 0.3333, 0.6667, 0.2212], ["Ga", 0.3333, 0.1667, 0.2212], ["Ga", 0.5, 0.5, 0.2212], ["Ga", 0.6667, 0.8333, 0.2212], ["Ga", 0.5, 0.0, 0.2212], ["Ga", 0.6667, 0.3333, 0.2212], ["Ga", 0.8333, 0.6667, 0.2212], ["Ga", 0.8333, 0.1667, 0.2212], ["N", 0.1667, 0.6667, 0.2349], ["N", 0.3333, 1.0, 0.2349], ["N", 0.1667, 0.1667, 0.2349], ["N", 0.3333, 0.5, 0.2349], ["N", 0.5, 0.8333, 0.2349], ["N", 0.5, 0.3333, 0.2349], ["N", 0.6667, 0.6667, 0.2349], ["N", 0.8333, 1.0, 0.2349], ["N", 0.6667, 0.1667, 0.2349], ["N", 0.8333, 0.5, 0.2349], ["N", 0.0, 0.8333, 0.2349], ["N", 1.0, 0.3333, 0.2349], ["H", 0.3333, 1.0, 0.2566], ["H", 0.1667, 0.1667, 0.2566], ["H", 0.3333, 0.5, 0.2566], ["H", 0.5, 0.8333, 0.2566], ["H", 0.6667, 0.6667, 0.2566], ["H", 0.6667, 0.1667, 0.2566], ["H", 0.8333, 0.5, 0.2566], ["H", 0.0, 0.8333, 0.2566], ["H", 1.0, 0.3333, 0.2566], ["O", 0.8438, 0.1987, 0.9615], ["O", 0.3252, 0.9977, 0.6811], ["Zn", 0.8449, 0.6001, 0.8892], ["O", 0.2818, 0.319, 0.8462], ["O", 0.3324, 0.1681, 0.6388], ["Hf", 0.671, 0.4537, 0.8271], ["Zn", 0.1453, 0.8074, 0.7175], ["O", 0.1626, 0.8374, 0.6377], ["O", 0.5956, 0.9931, 0.9108], ["Hf", 0.4339, 0.4405, 0.7626], ["O", 0.5026, 0.495, 0.6382], ["O", 0.3203, 0.5833, 0.8598], ["O", 0.7946, 0.3512, 0.7373], ["Zn", 0.9702, 0.4685, 0.8218], ["O", 0.6643, 0.0425, 0.8518], ["O", 0.3678, 0.8659, 0.7955], ["Hf", 0.0017, 0.3701, 0.9352], ["O", 0.6744, 0.4984, 0.9105], ["O", 0.7768, 0.6203, 0.7995], ["O", 0.8576, 0.9022, 0.8002], ["O", 0.6675, 0.6668, 0.6878], ["O", 0.1396, 0.5446, 0.7341], ["Zn", 0.8481, 0.8369, 0.9437], ["Hf", 0.0181, 0.6998, 0.9387], ["Zn", 0.7978, 0.6349, 0.7599], ["Hf", 0.2379, 0.8716, 0.8284], ["O", 0.4879, 0.4795, 0.9613], ["Hf", 0.5261, 0.8206, 0.9364], ["O", 0.01, 0.5227, 0.9604], ["O", 0.0614, 0.0484, 0.7552], ["O", 0.1329, 0.664, 0.8359], ["O", 0.6412, 0.306, 0.9614], ["O", 0.8858, 0.1699, 0.7465], ["Zn", 0.8561, 0.7359, 0.7062], ["O", 0.1506, 0.6819, 0.6852], ["O", 0.158, 0.4376, 0.9073], ["O", 0.0797, 0.8424, 0.7956], ["O", 0.3303, 0.511, 0.6785], ["O", 0.8589, 0.6748, 0.9628], ["Hf", 0.5694, 0.2803, 0.7307], ["O", 0.0017, 0.387, 0.8549], ["O", 0.3565, 0.6751, 0.9591], ["O", 0.6324, 0.9387, 0.7424], ["O", 0.9879, 0.3853, 0.7875], ["O", 0.6855, 0.8431, 0.9599], ["Zn", 0.3356, 0.5002, 0.936], ["O", 0.3766, 0.2295, 0.7487], ["Hf", 0.5182, 0.3563, 0.9334], ["Hf", 0.1354, 0.5521, 0.8717], ["Hf", 0.8485, 0.9818, 0.763], ["O", 0.2422, 0.3653, 0.7436], ["O", 0.0275, 0.5994, 0.9041], ["Hf", 0.6705, 0.5107, 0.6634], ["O", 0.819, 0.1397, 0.6359], ["O", 0.9511, 0.6629, 0.7348], ["Zn", 0.291, 0.5347, 0.7165], ["O", 0.5021, 0.1676, 0.915], ["Hf", 0.2086, 0.0088, 0.7714], ["O", 0.576, 0.5397, 0.8527], ["Hf", 0.6739, 0.1663, 0.9369], ["Hf", 0.9155, 0.786, 0.8252], ["Zn", 0.9959, 0.6542, 0.6548], ["Hf", 0.7768, 0.1451, 0.7108], ["Zn", 0.8126, 0.9727, 0.6531], ["O", 0.8284, 0.2938, 0.9125], ["O", 0.5855, 0.1572, 0.761], ["Hf", 0.6085, 0.785, 0.7153], ["O", 0.7617, 0.3547, 0.8091], ["Zn", 0.1804, 0.1884, 0.726], ["O", 0.3082, 0.0738, 0.808], ["Hf", 0.1473, 0.0054, 0.6634], ["Zn", 0.4996, 0.667, 0.6564], ["Zn", 0.1461, 0.1525, 0.9409], ["Zn", 0.3978, 0.7189, 0.7953], ["Hf", 0.7173, 0.9262, 0.8293], ["O", 0.8468, 0.597, 0.8493], ["O", 0.605, 0.1543, 0.6989], ["O", 0.8335, 0.8731, 0.8543], ["O", 0.5283, 0.3359, 0.6885], ["Zn", 0.5482, 0.5573, 0.8913], ["O", 0.482, 0.0016, 0.6383], ["O", 0.1516, 0.3365, 0.637], ["O", 0.6439, 0.3293, 0.638], ["O", 0.5073, 0.991, 0.962], ["Zn", 0.2089, 0.295, 0.8839], ["O", 0.5527, 0.259, 0.8512], ["Hf", 0.5472, 0.096, 0.8726], ["O", 0.5023, 0.6748, 0.9118], ["O", 0.8249, 0.6404, 0.6358], ["Zn", 0.0033, 0.9482, 0.8814], ["O", 0.6188, 0.4687, 0.7463], ["O", 0.0016, 0.997, 0.9617], ["O", 0.7817, 0.8013, 0.7403], ["O", 0.0357, 0.8649, 0.6921], ["O", 0.3293, 0.174, 0.9588], ["O", 0.0882, 0.8909, 0.8509], ["O", 0.551, 0.7461, 0.8202], ["O", 0.4748, 0.6203, 0.739], ["Zn", 0.3576, 0.0239, 0.9447], ["Zn", 0.1475, 0.4369, 0.7674], ["Hf", 0.3352, 0.8314, 0.6649], ["O", 0.0159, 0.4976, 0.6368], ["Zn", 0.469, 0.957, 0.7601], ["O", 0.09, 0.1198, 0.902], ["O", 0.4674, 0.7979, 0.6888], ["O", 0.654, 0.8163, 0.6359], ["O", 0.1887, 0.8492, 0.9581], ["O", 0.8433, 0.5373, 0.6851], ["Hf", 0.5012, 0.1677, 0.6631], ["Hf", 0.4072, 0.5185, 0.8326], ["Hf", 0.7878, 0.2437, 0.7782], ["O", 0.9942, 0.9919, 0.6375], ["O", 0.1489, 0.331, 0.9589], ["O", 0.2822, 0.927, 0.7439], ["O", 0.9376, 0.7912, 0.9117], ["O", 0.1896, 0.1737, 0.6865], ["O", 0.9291, 0.3182, 0.692], ["O", 0.3672, 0.9494, 0.8618], ["Hf", 0.9605, 0.5003, 0.7153], ["O", 0.3773, 0.375, 0.9096], ["O", 0.4885, 0.409, 0.8032], ["Zn", 0.3053, 0.3357, 0.6613], ["O", 0.7766, 0.9821, 0.6936], ["Zn", 0.9587, 0.3041, 0.6521], ["Zn", 0.1947, 0.5228, 0.6537], ["Zn", 0.3748, 0.2246, 0.8332], ["O", 0.7591, 0.0604, 0.7944], ["O", 0.3316, 0.5245, 0.7913], ["O", 0.3378, 0.694, 0.6349]]}, "definitions": "The barrier for holes is the channel's valence edge less the insulator's, and that for electrons is the insulator's conduction edge less the channel's. By our own rule, the glass's valence edge passes over one filled level for every 20 anions, which in oxides usually puts it 0.2 to 0.7 eV under the highest, and with nitrogen can put it further. Its conduction edge passes over up to as many empty levels that are spread over fewer than ten atoms.", "run_times": ["r²SCAN and HSE06 on the channel's crystal (4 atoms): 11 s on 16 vCPUs (Intel Xeon).", "melt, quench and vibrations of the glass with PET-MAD, 6 runs (115 atoms): 2,592 to 3,859 s each on 4 vCPUs (AMD EPYC).", "r²SCAN relaxation of the glass in the DFT code, 6 runs (115 atoms): 152 to 586 s each on 16 vCPUs (AMD EPYC, Intel Xeon).", "levels of the glass in the DFT code, once with HSE06 and twice with dielectric-dependent PBE0, 6 runs (115 atoms): 566 to 1,072 s each on 16 vCPUs (AMD EPYC, Intel Xeon).", "melt and quench of the insulator on the channel with PET-MAD, 10 runs (297 atoms): 714 to 2,907 s each on 16 vCPUs (AMD EPYC, Intel Xeon).", "r²SCAN relaxation of the stack in the DFT code, 10 runs (387 atoms): 479 to 3,977 s each on 16 vCPUs (AMD EPYC, Intel Xeon)."]}